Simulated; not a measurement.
{"material": "amorphous SiO₂/largely crystalline HfO₂ with an oxide layer of 75% Ta and 25% Pr", "family": "dipole layers between amorphous silica and largely crystalline hafnia", "design": {"dopant": "Pr", "codopant": "Ta", "share": 75}, "added_cations_1e14_per_cm2": {"Pr": 1.81, "Ta": 5.44}, "method": "Learned potentials made this structure. NEP89 quenched the two films, and PET-MAD relaxed them, and then, with every mass set to 25 u, melted the middle of the stack at 5000 K, held it at 3200 K for 4.5 ps, cooled it to 1400 K in 9 ps and then to 100 K, and relaxed it. r²SCAN in our DFT code at 500 eV (PAW, Γ point, dipole correction) then relaxed it for up to 12 steps, towards 0.12 eV/Å. Atoms tagged 0 stayed where the potentials put them, and those tagged 2 moved as one body. The undoped stacks' and crystalline oxides' values were calculated beforehand in our DFT code, with the same PAW files. A threshold shift is the vacuum step of a blank, which is the same stack with a layer of HfO₂, less this stack's. The learned potential is poor for open 4f shells, so it melted La in place of Pr, and only the DFT relaxation tells the two apart. There Pr is trivalent, with its 4f electrons held in the core, so their levels are left out of the gap.", "check_against_measurements": "This method missed its check: for six elements, differences between mean shifts were 0.32 V off, where 0.25 was allowed and predicting no change gives 0.44. That supports a large change's direction, and not its size. The other quantities are unchecked. No measured shift was compared for Pr.", "limits": "There is no silicon channel, gate metal or fixed charge, and the layer was put at the interface by hand. The potentials have no explicit long-range electrostatics. PET-MAD's energies favour large dipoles more than r²SCAN's do, so it probably exaggerates differences between layers. The slab's free faces can set its gap. The melt's height is fixed by an assumed volume for each oxide, which the added thickness mostly repeats.", "note": "This is one small glass. Its step scatters from glass to glass by 0.6 to 1.2 V, depending on the layer, so only the mean of many is a prediction. A state's shares are as our DFT code divides it among the atoms, and another division would give other shares.", "caution": "Some of these results are doubtful; see the notes after them.", "zero_of_the_shifts": "The blank only adds HfO₂ to HfO₂, which should shift nothing, yet its vacuum step lies 0.26 ± 0.05 V from that of the stack with no layer, for an unknown cause. So the zero of these shifts is unsure by about that much, and those from the blank were mostly more negative than the measured ones. This layer's mean shift is negative from the blank and positive from the stack with no layer, so the calculation doesn't show which way it moves a threshold.", "threshold_shift_of_all_cells_V": {"mean": -0.26, "standard_error": 0.074, "cells": 127, "mean_from_the_stack_with_no_layer": 0.009}, "r2SCAN": {"vacuum_step_hafnia_less_silica_eV": -1.251, "slab_gap_eV": 2.055, "highest_filled_state_shares": {"O": 0.93, "Si": 0.07, "Hf": 0.0, "Ta": 0.0, "Pr": 0.0}, "lowest_empty_state_shares": {"O": 0.38, "Si": 0.0, "Hf": 0.28, "Ta": 0.32, "Pr": 0.01}, "threshold_shift_V": -0.375, "largest_force_left_eV_per_angstrom": 0.105, "dopants": {"Pr": {"effective_coordination_number": 5.8, "oxygen_bond_angstrom": 2.435, "share_of_its_oxygens_on_Si": 0.5, "share_of_its_oxygens_on_Hf": 0.57}, "Ta": {"effective_coordination_number": 5.09, "oxygen_bond_angstrom": 1.943, "share_of_its_oxygens_on_Si": 0.24, "share_of_its_oxygens_on_Hf": 0.69}}, "Si_O_Si_bridges": 41, "oxygens_on_one_Si": 14, "O_O_bonds": 0}, "structure_from_the_learned_potentials": {"cell_angstrom": [10.5, 10.5, 30.0], "elements": "O O O Si O Si Si Si O O O O O O Si O Si Si O O O O O O Si O Si O O Si Si Si O Si O O O Si Si O O O O O O O O Si O O O Si O Si O O O O O O Si O Si O Si O Si O Si O Si O O O O O O O Hf O O O O O O Hf Hf Hf O Hf O Hf O O Hf O O O O O O O O O O Hf O O Hf O O O O Hf O Hf Hf O O O O Hf O Hf O O Hf O O O Hf Hf O O Hf Hf Hf Hf O Hf Hf O O Hf O O O O O Ta O O Ta Ta O O O Pr O Ta O Ta O O O Ta Pr O O O", "tags": "10100011111111100111100011000101010111110011101110101110000000100111000011211211212212221111122212121121122211221111222221211221111121222221222111111111111111111111111111", "positions_angstrom": [[5.822, 7.587, 11.513], [4.009, 0.845, 5.882], [8.94, 9.677, 10.916], [4.506, 9.771, 5.997], [3.148, 3.468, 6.35], [2.521, 4.906, 6.946], [2.749, 5.364, 9.768], [9.158, 2.96, 9.378], [1.659, 2.921, 16.01], [8.188, 5.483, 13.976], [5.72, 1.436, 14.419], [8.523, 7.977, 13.032], [3.06, 3.842, 10.26], [8.722, 7.429, 15.668], [4.344, 1.063, 15.09], [4.399, 2.02, 8.242], [7.486, 9.611, 6.189], [3.948, 2.505, 9.783], [4.081, 9.943, 15.309], [0.793, 0.242, 11.305], [6.729, 9.853, 12.388], [7.993, 0.663, 6.047], [10.472, 0.589, 6.432], [8.596, 8.468, 5.774], [5.508, 9.206, 11.496], [6.088, 5.145, 10.343], [9.773, 7.464, 6.33], [3.448, 8.718, 5.286], [9.188, 4.302, 8.46], [10.445, 9.734, 10.321], [3.411, 1.947, 6.945], [7.203, 4.187, 14.108], [0.634, 7.739, 5.441], [1.32, 1.752, 10.822], [2.069, 1.305, 7.603], [0.618, 8.255, 10.437], [2.604, 7.751, 14.614], [8.282, 9.407, 12.378], [8.999, 6.884, 14.157], [7.959, 3.151, 10.459], [2.666, 6.396, 6.238], [0.243, 10.16, 8.827], [9.093, 6.527, 10.132], [2.791, 1.414, 10.204], [1.595, 2.636, 12.123], [9.349, 5.873, 6.257], [5.724, 9.768, 9.975], [10.284, 0.349, 14.385], [1.254, 5.97, 9.657], [8.902, 1.745, 8.326], [5.345, 2.641, 10.607], [9.834, 4.478, 6.971], [3.729, 6.411, 10.572], [6.521, 3.717, 11.011], [0.11, 2.525, 10.042], [1.863, 9.152, 7.126], [10.144, 7.732, 7.907], [6.03, 9.548, 5.416], [9.42, 3.087, 6.166], [0.948, 4.583, 7.12], [9.185, 1.55, 6.725], [3.348, 5.159, 8.303], [5.385, 6.595, 10.311], [7.209, 9.273, 7.751], [2.166, 7.961, 6.012], [4.031, 9.436, 12.061], [10.397, 6.995, 9.461], [6.587, 3.884, 12.624], [1.078, 0.036, 7.487], [4.611, 9.432, 7.595], [5.838, 8.989, 8.549], [5.655, 7.423, 8.938], [8.079, 2.911, 14.634], [3.156, 6.113, 20.465], [1.642, 4.302, 24.662], [9.814, 7.853, 21.075], [0.872, 6.49, 18.782], [4.08, 0.793, 24.712], [10.104, 9.643, 20.094], [6.788, 9.611, 15.544], [1.677, 2.556, 22.705], [3.329, 5.415, 15.925], [1.64, 0.802, 24.658], [6.893, 7.797, 24.662], [8.71, 6.469, 18.956], [5.518, 4.296, 23.188], [0.27, 4.299, 23.186], [8.186, 6.045, 24.286], [0.416, 4.225, 20.99], [1.448, 2.584, 20.532], [3.188, 3.434, 20.592], [7.167, 3.582, 19.634], [8.064, 9.939, 20.264], [4.083, 4.295, 24.712], [5.518, 0.794, 23.189], [9.331, 0.798, 24.714], [5.675, 4.402, 20.89], [1.679, 9.547, 22.704], [6.299, 9.579, 18.328], [9.334, 4.297, 24.712], [7.524, 1.464, 16.893], [1.547, 9.054, 19.745], [9.65, 2.55, 22.896], [0.132, 1.92, 14.111], [1.04, 9.856, 14.234], [8.184, 9.545, 24.288], [9.654, 9.55, 22.898], [4.401, 2.545, 22.899], [6.074, 9.553, 20.386], [3.404, 8.572, 17.338], [6.928, 6.048, 22.703], [9.652, 6.048, 22.893], [4.048, 8.799, 20.036], [7.499, 0.843, 14.98], [6.369, 7.664, 20.934], [9.682, 7.324, 17.38], [8.183, 2.547, 24.289], [4.403, 9.544, 22.896], [6.929, 9.542, 22.705], [6.893, 4.299, 24.659], [1.642, 7.796, 24.656], [2.675, 7.427, 19.061], [1.679, 6.044, 22.7], [5.423, 8.827, 16.655], [7.008, 1.618, 19.491], [4.403, 6.045, 22.896], [0.267, 0.801, 23.189], [4.876, 0.526, 21.062], [4.188, 6.224, 18.286], [8.462, 4.731, 20.704], [10.175, 4.891, 19.252], [2.926, 10.22, 20.776], [9.334, 7.795, 24.709], [8.738, 3.759, 18.348], [0.27, 7.796, 23.184], [5.521, 7.794, 23.189], [2.934, 6.044, 24.284], [2.933, 2.547, 24.287], [4.083, 7.794, 24.713], [8.159, 6.688, 20.971], [2.934, 9.544, 24.286], [6.926, 2.546, 22.706], [6.89, 0.796, 24.659], [1.462, 6.086, 15.326], [0.106, 6.756, 13.934], [2.641, 1.182, 19.303], [9.514, 0.453, 15.78], [4.154, 1.676, 16.586], [8.946, 0.048, 13.41], [4.996, 5.259, 16.682], [10.476, 5.379, 16.573], [0.96, 7.938, 16.541], [2.57, 2.183, 17.564], [8.021, 0.424, 18.405], [5.928, 4.427, 18.311], [0.7, 0.704, 21.078], [0.95, 3.19, 18.597], [2.149, 8.38, 12.479], [1.81, 0.37, 16.776], [4.186, 4.748, 19.721], [9.335, 9.117, 18.228], [1.784, 2.857, 13.959], [3.221, 1.672, 14.104], [5.77, 6.933, 16.34], [1.785, 4.687, 13.895], [2.211, 9.238, 15.961], [9.726, 2.92, 16.498], [6.032, 4.459, 15.241], [9.691, 1.016, 18.846], [3.57, 3.718, 18.05]]}, "structure_after_r2SCAN": {"cell_angstrom": [10.5, 10.5, 30.0], "elements": "O O O Si O Si Si Si O O O O O O Si O Si Si O O O O O O Si O Si O O Si Si Si O Si O O O Si Si O O O O O O O O Si O O O Si O Si O O O O O O Si O Si O Si O Si O Si O Si O O O O O O O Hf O O O O O O Hf Hf Hf O Hf O Hf O O Hf O O O O O O O O O O Hf O O Hf O O O O Hf O Hf Hf O O O O Hf O Hf O O Hf O O O Hf Hf O O Hf Hf Hf Hf O Hf Hf O O Hf O O O O O Ta O O Ta Ta O O O Pr O Ta O Ta O O O Ta Pr O O O", "tags": "10100011111111100111100011000101010111110011101110101110000000100111000011211211212212221111122212121121122211221111222221211221111121222221222111111111111111111111111111", "positions_angstrom": [[5.834, 7.625, 11.511], [4.009, 0.845, 5.882], [8.966, 9.72, 10.894], [4.506, 9.771, 5.997], [3.148, 3.468, 6.35], [2.521, 4.906, 6.946], [2.756, 5.381, 9.767], [9.156, 2.959, 9.376], [1.678, 2.989, 15.963], [8.255, 5.569, 13.928], [5.799, 1.543, 14.388], [8.538, 8.054, 13.01], [3.072, 3.859, 10.258], [8.778, 7.515, 15.633], [4.406, 1.195, 15.042], [4.399, 2.02, 8.242], [7.486, 9.611, 6.189], [3.956, 2.521, 9.782], [4.144, 10.071, 15.267], [0.839, 0.233, 11.307], [6.761, 9.918, 12.357], [7.993, 0.663, 6.047], [10.472, 0.589, 6.432], [8.596, 8.468, 5.774], [5.533, 9.246, 11.491], [6.081, 5.165, 10.36], [9.773, 7.464, 6.33], [3.448, 8.718, 5.286], [9.188, 4.302, 8.46], [10.471, 9.737, 10.317], [3.411, 1.947, 6.945], [7.279, 4.273, 14.078], [0.634, 7.739, 5.441], [1.333, 1.763, 10.82], [2.069, 1.305, 7.603], [0.646, 8.264, 10.441], [2.663, 7.845, 14.581], [8.31, 9.477, 12.356], [9.051, 6.975, 14.122], [7.95, 3.151, 10.444], [2.666, 6.396, 6.238], [0.243, 10.16, 8.827], [9.107, 6.559, 10.158], [2.798, 1.427, 10.191], [1.626, 2.674, 12.091], [9.349, 5.873, 6.257], [5.729, 9.786, 9.961], [10.344, 0.444, 14.345], [1.258, 5.973, 9.641], [8.902, 1.745, 8.326], [5.347, 2.66, 10.618], [9.834, 4.478, 6.971], [3.731, 6.436, 10.568], [6.529, 3.736, 11.012], [0.1, 2.503, 10.047], [1.863, 9.152, 7.126], [10.144, 7.732, 7.907], [6.03, 9.548, 5.416], [9.42, 3.087, 6.166], [0.948, 4.583, 7.12], [9.185, 1.55, 6.725], [3.348, 5.159, 8.303], [5.389, 6.617, 10.324], [7.209, 9.273, 7.751], [2.166, 7.961, 6.012], [4.075, 9.498, 12.074], [10.402, 6.995, 9.471], [6.641, 3.917, 12.618], [1.078, 0.036, 7.487], [4.611, 9.432, 7.595], [5.838, 8.989, 8.549], [5.655, 7.423, 8.938], [8.172, 3.02, 14.62], [3.211, 6.264, 20.412], [1.634, 4.436, 24.606], [9.833, 7.978, 21.03], [0.896, 6.602, 18.738], [4.073, 0.927, 24.656], [10.131, 9.77, 20.046], [6.866, 9.722, 15.505], [1.669, 2.69, 22.649], [3.384, 5.46, 15.803], [1.633, 0.936, 24.602], [6.886, 7.931, 24.607], [8.741, 6.59, 18.904], [5.511, 4.43, 23.133], [0.262, 4.433, 23.131], [8.179, 6.18, 24.231], [0.424, 4.334, 20.935], [1.466, 2.704, 20.478], [3.191, 3.584, 20.536], [7.19, 3.693, 19.587], [8.095, 10.056, 20.21], [4.076, 4.429, 24.657], [5.51, 0.929, 23.134], [9.324, 0.932, 24.658], [5.686, 4.521, 20.838], [1.671, 9.681, 22.648], [6.338, 9.688, 18.266], [9.326, 4.431, 24.656], [7.598, 1.587, 16.832], [1.568, 9.171, 19.699], [9.642, 2.684, 22.841], [0.176, 2.008, 14.06], [1.106, 9.954, 14.202], [8.177, 9.679, 24.232], [9.647, 9.684, 22.843], [4.394, 2.679, 22.843], [6.103, 9.688, 20.327], [3.485, 8.695, 17.301], [6.921, 6.182, 22.647], [9.645, 6.182, 22.837], [4.076, 8.919, 19.983], [7.574, 0.943, 14.93], [6.397, 7.8, 20.861], [9.741, 7.437, 17.341], [8.176, 2.681, 24.233], [4.396, 9.678, 22.84], [6.922, 9.676, 22.65], [6.885, 4.433, 24.603], [1.635, 7.93, 24.6], [2.712, 7.551, 19.003], [1.672, 6.178, 22.644], [5.487, 8.93, 16.593], [7.05, 1.726, 19.42], [4.396, 6.179, 22.84], [0.26, 0.935, 23.133], [4.887, 0.653, 21.006], [4.144, 6.306, 18.184], [8.47, 4.854, 20.659], [10.204, 5.001, 19.2], [2.952, 10.327, 20.731], [9.327, 7.929, 24.653], [8.762, 3.866, 18.318], [0.263, 7.93, 23.128], [5.514, 7.928, 23.133], [2.927, 6.178, 24.229], [2.926, 2.681, 24.232], [4.076, 7.928, 24.657], [8.176, 6.81, 20.911], [2.927, 9.678, 24.231], [6.919, 2.68, 22.65], [6.883, 0.93, 24.603], [1.512, 6.182, 15.277], [0.162, 6.896, 13.895], [2.667, 1.307, 19.272], [9.592, 0.554, 15.746], [4.204, 1.816, 16.531], [9.007, 0.116, 13.374], [5.027, 5.34, 16.616], [10.527, 5.47, 16.52], [1.038, 8.043, 16.529], [2.611, 2.281, 17.52], [8.065, 0.522, 18.335], [5.964, 4.569, 18.274], [0.69, 0.833, 21.025], [0.989, 3.304, 18.539], [2.136, 8.513, 12.455], [1.899, 0.47, 16.74], [4.206, 4.871, 19.655], [9.359, 9.228, 18.172], [1.821, 2.958, 13.92], [3.298, 1.814, 14.047], [5.79, 7.03, 16.306], [1.752, 4.785, 13.834], [2.291, 9.336, 15.919], [9.772, 3.002, 16.478], [6.108, 4.56, 15.201], [9.737, 1.126, 18.772], [3.619, 3.826, 17.981]]}, "notes_on_the_results": {"known_limit": "Where our DFT code holds a lanthanide's 4f shell in the core, it uses pslibrary's PAW files with an added f projector. That projector was set by agreement with VASP, so a repeat in VASP isn't wholly independent. "}, "run_times": ["melt and quench of 2 cells with the learned potential PET-MAD, 64 runs (170 atoms): 3,091 to 5,997 s each on 4 vCPUs (AMD EPYC, Intel Xeon).", "r²SCAN relaxation in our DFT code, 128 runs (170 atoms): 136 to 836 s each on 16 vCPUs (AMD EPYC, Intel Xeon).", "HSE06 single point in our DFT code, 4 runs (170 atoms): 491 to 578 s each on 16 vCPUs (AMD EPYC)."]}